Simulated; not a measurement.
{"formula": "BaAg2GeTe3Se", "space_group": "P1", "property": "second-order optical susceptibility", "method": {"name": "r²SCAN perturbation theory to third order, for the electrons at low frequency with the ions held, on the structure from r²SCAN+rVV10", "program": "The DFT code, with our own scripts for the figures over directions", "known_error": "The error of these figures isn't known, since our tests against measurement counted no such run."}, "notes": ["The response has local fields but no excitons, and keeps r²SCAN's own gap, which is about 0.2 eV on its k-mesh, though a mesh can miss the band edges.", "If spin–orbit coupling, which this response leaves out, makes the real gap narrower than r²SCAN's is without it, the electrons' response is probably larger, and if it closes or inverts the gap these values don't hold.", "The remaining notes are on the crystal's structure and ground state.", "The ground state's two gaps alone don't show whether spin–orbit coupling has inverted the bands.", "r²SCAN+rVV10 puts Cu's and Ag's filled d levels too high, so such a compound's gap is typically 0.6 to 1.1 eV too narrow, and can close."], "caution": "Some of these results are doubtful; see the notes after them.", "values": {"powder_d_pm_per_V": null, "largest_d_with_pump_and_harmonic_polarised_alike_pm_per_V": null}, "structure": {"cell": {"a": 6.825, "b": 6.756, "c": 6.933, "alpha": 111.45, "beta": 115.03, "gamma": 101.36}, "sites": [["Ag", "1a", 0, 0, 0], ["Ag", "1a", 0.3755, 0.3842, 0.0703], ["Ba", "1a", 0.1557, 0.6787, 0.5018], ["Ge", "1a", 0.675, 0.1543, 0.5048], ["Te", "1a", 0.0327, 0.5321, 0.8976], ["Te", "1a", 0.3056, 0.2029, 0.4971], ["Te", "1a", 0.6387, 0.13, 0.1082], ["Se", "1a", 0.7021, 0.8171, 0.5259]], "relaxed_in": "r²SCAN+rVV10", "starting_structure": "a calculated one from the Open Quantum Materials Database"}, "ground_state": {"method": "r²SCAN+rVV10", "program": "dft", "energy_above_hull_meV_per_atom": 30, "magnetic_order": "none"}, "notes_on_the_results": {"notes": ["Those differ slightly, which adds to the error of any difference between the runs, and can by itself fail a check.", "This run failed a check, so its figures are only in these notes, as calculated, and aren't given as values. In r²SCAN+rVV10 the gap is only 0.08 eV, under our limit of 0.3 eV, below which a response of third order may be far off. In r²SCAN+rVV10 the least direct gap is only 0.12 eV, under our limit of 0.7 eV, below which a response of third order depends strongly on the gap, and may not be converged.", "d = χ⁽²⁾/2 in pm/V, with x along a and y in the plane of a and b: d₁₁ = −28094, d₃₂ = +15996, d₁₃ = −12712, d₂₂ = −10895, d₃₁ = −8133, d₂₃ = −6903, d₃₃ = +5452, d₁₆ = −4717, d₁₂ = −2362, d₁₄ = −1364, and symmetry gives the rest.", "Kurtz and Perry's root mean square over orientations, as for a powder, is 21687 pm/V. With the pump and its harmonic polarised alike, d reaches 36446 pm/V, at θ = 64° from z and φ = 9° from x.", "The electrons' refractive index at low frequency is 4.138 for light polarised at θ = 79° from z and φ = −134° from x; 4.732 at θ = 39° from z and φ = 123° from x; 4.927 at θ = 53° from z and φ = −36° from x (x lies along a, and z is normal to a and b). Miller's ratio, the powder's d over the cube of the mean susceptibility of 20.3, is 2.607 pm/V. The run bounds its own numerical error at 3.29 pm/V in an entry of d."]}, "run_times": {"this_property": ["r²SCAN DFPT Raman tensors and χ⁽²⁾ with their ground state (8 atoms, 4×4×4 k-mesh, 8×8×8 k-mesh for the field's response in a reduced basis): 71 min on 16 vCPUs (AMD EPYC).", "r²SCAN DFPT Raman tensors and χ⁽²⁾ with their ground state (8 atoms, 5×5×5 k-mesh, 7×7×7 k-mesh for the density and further k-points of its own for the field's response): 3.3 h on 16 vCPUs (AMD EPYC).", "Together these used 72 vCPU-hours."]}}